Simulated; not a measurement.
{"formula": "ZrRh5In4", "space_group": "P4/mmm", "property": "relaxed structure and formation energy", "method": {"name": "r²SCAN", "program": "dft", "known_error": "On alloys and other crystals with few anions or none in our tests, it missed measured formation enthalpies by 0.05 eV per atom and volumes by 1.5% on average. Its competing phases and elements may have used any of our builds. Put on one zero, their energies agreed within 0.13 meV per atom in nine of ten, but about one magnetic run in fifty ended in another state."}, "notes": ["A learned potential took the relaxation's first steps, and DFT finished it. No distortion of lower symmetry was looked for, except any that an order of spins or orbitals brings, so the crystal may be unstable against one.", "The hull is built from a list of measured and predicted phases of these elements, in the same method. Most of those were relaxed by a learned potential and then loosely by DFT, which in a few left the potential's cell as it was.", "In our tests the cohesive energies of 22 transition metals missed by 0.4 eV per atom on average, and a compound carries its elements' errors in proportion.", "The states at the Fermi level are averaged over about 0.1 eV.", "A label such as Rh1 counts that element's sites, in the structure's order.", "The formation energy is relative to ω-Zr (lower in r²SCAN than its usual form), fcc Rh and tetragonal In.", "Our list of phases has no other structure of this formula, so none was compared."], "caution": "Some of these results are doubtful; see the notes after them.", "values": {"formation_energy_eV_per_atom": -0.613, "energy_above_hull_meV_per_atom": 44, "cohesive_energy_eV_per_atom": 4.86, "band_gap_eV": 0.0, "states_at_fermi_level_per_eV_per_atom": 0.48, "unenhanced_sommerfeld_coefficient_mJ_per_K2_per_mol_of_atoms": 1.13, "density_g_per_cm3": 10.57, "volume_Å3_per_atom": 16.73, "magnetic_order": "none", "dimensions_of_bonding": 3, "is_polar": false, "nearest_neighbours_Å": {"Zr–Rh": 2.77, "Rh–In": 2.78}, "neighbours": {"Zr": "8 Rh at 2.77 Å, 2 In at 3.16 Å and 4 Zr at 3.27 Å", "Rh1": "8 In at 2.79 Å and 6 Rh (2 at 3.12 and 4 at 3.27 Å)", "Rh2": "4 Zr at 2.77 Å, 4 In at 2.83 Å and 6 Rh (1 at 3.05, 1 at 3.16 and 4 at 3.27 Å)", "Rh3": "8 In (4 at 2.78 and 4 at 2.79 Å) and 2 Rh at 3.12 and 3.16 Å", "In1": "8 Rh (4 at 2.78 and 4 at 2.83 Å), 5 In (1 at 3.09 and 4 at 3.27 Å) and 1 Zr at 3.16 Å", "In2": "8 Rh at 2.79 Å and 6 In (1 at 3.09, 1 at 3.11 and 4 at 3.27 Å)"}, "lowest_mixture_of_other_formulas": [{"formula": "ZrRh6In5", "space_group": "Cmmm", "share_of_atoms": 0.9, "formation_energy_eV_per_atom": -0.635, "structure_is_from": "Alexandria"}, {"formula": "Rh2ZrIn", "space_group": "I4/mmm", "share_of_atoms": 0.1, "formation_energy_eV_per_atom": -0.85, "structure_is_from": "OQMD"}], "energy_above_that_mixture_meV_per_atom": 44}, "structure": {"cell": {"a": 3.274, "c": 15.609}, "sites": [["Zr", "1a", 0, 0, 0], ["Rh", "1d", 0.5, 0.5, 0.5], ["Rh", "2h", 0.5, 0.5, 0.0978], ["Rh", "2h", 0.5, 0.5, 0.3003], ["In", "2g", 0, 0, 0.2022], ["In", "2g", 0, 0, 0.4003]], "relaxed_in": "r²SCAN", "before_relaxation": {"source": "a calculated one from the Alexandria database", "space_group": "P4/mmm", "cell": {"a": 3.306, "c": 15.736}, "sites": [["Zr", "1a", 0, 0, 0], ["Rh", "1d", 0.5, 0.5, 0.5], ["Rh", "2h", 0.5, 0.5, 0.0975], ["Rh", "2h", 0.5, 0.5, 0.3001], ["In", "2g", 0, 0, 0.202], ["In", "2g", 0, 0, 0.4002]]}}, "notes_on_the_results": {"notes": ["In a separate calculation of its elastic constants at 0 K, a strain lowered the structure's energy, so it came out mechanically unstable. These values are for it undistorted.", "No lower state came from starting with parallel or opposed spins. The relaxation ended with a net 0.05 μB in its cell of 10 atoms, which counts as only a trace, so the final run had no spin."]}, "run_times": {"relaxation_and_ground_state": ["The learned potential PET-MAD, first guess at the structure, which DFT may not use (10 atoms): 10 s on 4 vCPUs (AMD EPYC).", "r²SCAN single point, 7 runs (10 atoms): from 10 s (256 k-points, light settings) to 25 s (256 k-points, spin-polarised, light settings) on 4 vCPUs (AMD EPYC), summing to 2.1 min.", "r²SCAN single point, 4 runs (20 atoms, 128 k-points, spin-polarised, light settings): 12 to 19 s each on 16 vCPUs, summing to 66 s.", "r²SCAN relaxation, 2 runs (10 atoms, 256 k-points, spin-polarised, 5 steps): 20 to 21 s each on 16 vCPUs (AMD EPYC).", "r²SCAN single point with band energies (10 atoms, 288 k-points, bands at 141 k-points): 10 s on 16 vCPUs (AMD EPYC).", "Together these used 40 vCPU-minutes."]}}